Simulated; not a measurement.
{"formula": "AgAlSe2", "space_group": "I-42d", "property": "relaxed structure and ground state", "method": {"name": "PBE", "program": "dft", "in_general": "The crystal is relaxed with density functional theory in a plane-wave PAW code, using PBE, a GGA functional, with spin. DFT starts from a learned potential's guess (PET-MAD or PET-OMat) where that lies near the starting structure, and from the starting structure too where the guess goes far. A few collinear magnetic orders are tried wherever a moment survives, and the relaxation keeps the starting symmetry unless such an order lowers it. All this is at 0 K, for perfectly ordered crystals, without zero-point energy, spin–orbit coupling, a Hubbard U or long-range dispersion forces."}, "values": {"volume_Å3_per_atom": 25.26, "density_g_per_cm3": 4.81, "formation_energy_eV_per_atom": -0.62, "band_gap_eV": 1.1, "least_direct_gap_eV": 1.1, "magnetic_order": "none"}, "structure": {"cell": {"a": 6.028, "c": 11.122}, "sites": [["Ag", "4a", 0, 0, 0], ["Al", "4b", 0, 0, 0.5], ["Se", "8d", 0.2854, 0.25, 0.125]], "relaxed_in": "PBE", "starting_structure": "a measured one from the Crystallography Open Database", "before_relaxation": {"space_group": "I-42d", "cell": {"a": 5.956, "c": 10.75}, "sites": [["Ag", "4a", 0, 0, 0], ["Al", "4b", 0, 0, 0.5], ["Se", "8d", 0.27, 0.25, 0.125]]}}, "measured": ["Measured at an unlisted temperature: a = 5.956 Å and c = 10.750 Å (Hahn et al., Zeitschrift für anorganische und allgemeine Chemie, 1953; COD 1509160). The relaxed volume is 6.0% larger. In the measured cell, the relaxed fractional coordinates put every atom within 0.10 Å of its measured place."], "notes_on_the_results": {"notes": ["Relaxed AgAlSe₂: space group I-42d, 8 atoms in the primitive cell, 25.26 Å³ per atom, 4.81 g/cm³", "Neighbours: Ag has 4 Se at 2.68 Å [AgSe₄ tetrahedron, angles 106 to 117°]. Al has 4 Se at 2.42 Å [AlSe₄ tetrahedron]. Se has 2 Al at 2.42 Å (115° apart) and 2 Ag at 2.68 Å.", "Formation energy: −0.620 eV per atom, from fcc Ag (space group Fm-3m), fcc Al (space group Fm-3m) and trigonal Se (space group P3_121).", "Magnetism: no moments survive from a start with parallel spins.", "Band gap (PBE): 1.10 eV, direct, at Γ."]}, "run_times": {"this_calculation": ["PBE single point, 2 runs (8 atoms): 7 s (200 k-points) and 10 s (75 k-points, spin-polarised) on 4 vCPUs (AMD EPYC).", "PBE relaxation (8 atoms, 75 k-points, 5 steps): 8 s on 4 vCPUs (AMD EPYC).", "PBE single point with band energies, 2 runs (8 atoms, 75 k-points): 5 s (bands at 3 k-points) and 15 s (bands at 49 k-points) on 4 vCPUs.", "Together these used 3.0 vCPU-minutes."]}}